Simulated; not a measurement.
{"property": "hyperfine couplings of a paramagnetic defect, as ESR and ENDOR would see them", "host": "quartz-type GeO₂", "formula": "GeO2", "defect": "Al on a site of Ge next to P on a site of Ge", "symbol": "Al_Ge–P_Ge", "charge": 1, "spin_S": "1/2", "method": "Every coupling is calculated by DFT, and not measured, in the plane-wave PAW program VASP 6.6.1 (a patched build), with the tensors as in Szász, Hornos, Marsman and Gali (Phys. Rev. B 88, 075202). Each is under its method's name: the screened hybrid HSE06; DD-PBE0, an unscreened hybrid with a share of 1/ε∞ = 0.339 of exact exchange (with ε∞ from r²SCAN in our DFT code); the meta-GGA r²SCAN; or the GGA PBEsol. With less exact exchange a trapped carrier tends to spread further. The cell has 126 sites, on r²SCAN's lattice from our DFT code, with the Γ point alone, a cutoff of 400 eV and the PAW files Al_GW, Ge_d_GW, O and P_GW. The starting structure and the spin came from an earlier search over sites, shapes and spins, in r²SCAN and HSE06 in our DFT code. HSE06 relaxed it at that spin, aiming at forces under 0.05 eV/Å. Each method was then made self-consistent at that one structure and spin, from HSE06's orbitals. The contact term includes VASP's perturbative term for the core's polarisation at O, which VASP finds with a GGA's potential in every method. It leaves out the frozen core's polarisation at Al, Ge and P. The calculation is scalar-relativistic, with no spin–orbit coupling, and so has no g shift and no orbital term. It has no vibrations either. Nuclear spins, moments and abundances are from EasySpin's table, after Stone (IAEA INDC(NDS)-0658 and 0650).", "lab_check": "For nuclei other than transition-metal guests' own, the method passed its check against 73 measured couplings of 45 centres: HSE06's median error in a coupling's size was 7%, with 65 within 30%. DD-PBE0's was 7%, r²SCAN's 10% and PBEsol's 19%. HSE06's median error in 16 measured quadrupole couplings' sizes was 8%, and 58 of 71 centres had the point group of their source's model. Signs weren't checked, and many of the measured values were read from abstracts or from others' tables. Another 8 measured centres have no finished calculation.", "known_error": "In tests in HSE06 on a few centres, the largest coupling of the atom with the most spin changed by up to 7% in a cell twice as large (5 centres, in SiC, AlN, Si₃N₄ and HfO₂), by up to 3% with a higher cutoff and finer grids (9 centres), and by under 1% when relaxed further (10). In the first two of those tests, weaker couplings changed by up to 11% and 6%. All of those were at the Γ point. For five more centres in smaller cells of InGaZnO₄, In₂O₃ and ZnO, three of them at a mean-value point, the higher cutoff and finer grids changed none by over 4%. In narrower gaps the spin reaches further, and the errors are larger: for Se⁺ in Si, in PBEsol, 512 sites on a mesh changed the nearest Si's coupling by about 20%, and a weaker one by over a factor of two. Each PAW file was tested on a few small radicals or free ions, against all-electron X2C in PySCF in the same functional, with the coupling's operator by our own code. Each isotope below has VASP's error in a for the worst test with s-like spin, and for the worst with pure p or d spin, whose a comes from polarisation alone, where there was such a test. Those errors are percentages of the all-electron HSE06 value, and a positive one lies on the side away from zero. With p or d spin, much of r²SCAN's and PBEsol's difference from HSE06 in a is this error in the core's treatment, so b and the atoms' spins compare the functionals more fairly. The field gradients weren't tested in that way. Quadrupole couplings of B, Zn, Ga, Ge and In may be somewhat off. Searching 61 defects again, with three times the random moves, found a lower state at 7 of their 183 stable charges (4%).", "definitions": "Couplings are for H = S·A·I, with the state's whole spin S, and include the sign of the isotope's magnetic moment. The isotropic part a is the contact term. The axial part b is half of the dipolar principal value of largest size, so an axial tensor has a + 2b along its axis and a − b across it. At g = 2, 28.0 MHz splits a line by 1 mT. Vzz is the electric field gradient's principal value of largest size, and η is |Vxx − Vyy|/|Vzz|. In the methods other than HSE06, b and Vzz are from the principal values whose axes lie nearest to HSE06's. An atom's spin is the net spin, in electrons, of all the space that is nearer to it than to any other atom, so a vacancy's is shared among its neighbours. The parts by angular momentum are those within its PAW sphere, which misses much of a diffuse orbital and can take in some of a neighbour's. Places are in Å from the defect's middle. They and the axes are in the Cartesian frame of the primitive cell below. A small v is a vacancy.", "notes": ["DD-PBE0 gathers the spin more tightly, and has a force of 0.5 eV/Å at this structure. In a host that screens so weakly HSE06 can still spread a hole too far.", "The quadrupole coupling of Al may be somewhat too small, through its PAW file."], "structure_in_HSE06": {"in_words": "One P lies on a 4-fold site of Ge, with 4 O at 1.52 to 1.55 Å. One Al lies on a 4-fold site of Ge, with 4 O at 1.69 to 1.85 Å. Those two atoms are 3.08 Å apart.", "atoms_as_element_x_y_z_spin": ["P 1.23 0.24 0.89 0.00", "Al -1.23 -0.24 -0.89 -0.01", "O 0.40 -0.31 -0.25 0.00", "O 2.67 0.47 0.37 0.00", "O 0.71 1.60 1.39 0.00", "O 1.21 -0.71 2.10 0.00", "O -1.74 -1.65 -1.68 0.06", "O -2.16 0.59 0.29 0.11", "O -1.33 0.99 -2.25 0.81"]}, "spin_on_all_atoms_by_element": {"HSE06": {"Al": -0.01, "Ge": -0.01, "O": 1.02, "P": 0.0}, "DD-PBE0": {"Al": -0.01, "Ge": -0.01, "O": 1.02, "P": 0.0}, "r²SCAN": {"Al": -0.01, "Ge": -0.02, "O": 1.03, "P": 0.0}, "PBEsol": {"Al": -0.01, "Ge": -0.01, "O": 1.02, "P": 0.0}}, "isotopes": {"²⁷Al": {"I": "5/2", "γ/2π_MHz/T": 11.103, "Q_barn": 0.1466, "natural_abundance_percent": 100.0, "tests_on_radicals": {"with s-like spin": {"all_electron_a_in_HSE06_MHz": 640, "VASP's_error_percent": {"HSE06": -1, "r²SCAN": -5, "PBEsol": 0}}, "with pure p spin": {"all_electron_a_in_HSE06_MHz": -118, "VASP's_error_percent": {"HSE06": 4, "r²SCAN": 11, "PBEsol": -4}}, "VASP's_error_in_b_in_HSE06_percent": 0}}, "³¹P": {"I": "1/2", "γ/2π_MHz/T": 17.251, "natural_abundance_percent": 100.0, "tests_on_radicals": {"with s-like spin": {"all_electron_a_in_HSE06_MHz": 1159, "VASP's_error_percent": {"HSE06": 2, "r²SCAN": -4, "PBEsol": 3}}, "with pure p spin": {"all_electron_a_in_HSE06_MHz": 131, "VASP's_error_percent": {"HSE06": 14, "r²SCAN": -21, "PBEsol": 31}}, "VASP's_error_in_b_in_HSE06_percent": -1}}, "¹⁷O": {"I": "5/2", "γ/2π_MHz/T": -5.774, "Q_barn": -0.0256, "natural_abundance_percent": 0.038, "tests_on_radicals": {"with s-like spin": {"all_electron_a_in_HSE06_MHz": -275, "VASP's_error_percent": {"HSE06": 3, "r²SCAN": 15, "PBEsol": 6}}, "with pure p spin": {"all_electron_a_in_HSE06_MHz": -58.8, "VASP's_error_percent": {"HSE06": 5, "r²SCAN": 69, "PBEsol": 19}}, "VASP's_error_in_b_in_HSE06_percent": 2}}, "⁷³Ge": {"I": "9/2", "γ/2π_MHz/T": -1.49, "Q_barn": -0.19, "natural_abundance_percent": 7.73, "tests_on_radicals": {"with s-like spin": {"all_electron_a_in_HSE06_MHz": -209, "VASP's_error_percent": {"HSE06": -3, "r²SCAN": -4, "PBEsol": 0}}, "with pure p spin": {"all_electron_a_in_HSE06_MHz": -60.2, "VASP's_error_percent": {"HSE06": -12, "r²SCAN": -18, "PBEsol": 1}}, "VASP's_error_in_b_in_HSE06_percent": -1}}}, "about_the_shells": "No symmetry was imposed on the runs. The approximate point group has those of the crystal's operations that keep the nearby atoms within 0.07 Å (0.2 Å in a flexible network, if its bonds match), and the main spins and their couplings within 15%, in HSE06 or on a mesh if one was run. Spins and tensors are averaged over it, since the supercell and its k-point often have less symmetry than the defect. Where they split like nuclei by more than that, the group found is too low. A shell is the nuclei of one element that lie about as far from the defect's middle and whose principal values match within about 5% of the largest, by symmetry or by chance. Its values are their mean, and its place, neighbours and axis are those of one of them. Only the defect's own atoms, those with the most spin and the most strongly coupled are given, and none that lies nearly as close to the defect's image in the next cell. The values are for one frozen structure, whose spin can be gathered on fewer atoms than ESR finds. A real centre that hops or tunnels between like distortions shows their average, and one on another of the host's sites may differ.", "approximate_point_group": "C1", "shells": [{"nucleus": "²⁷Al", "count": 1, "role": "the defect's own", "place_Å": "-1.23 -0.24 -0.89", "from_the_nearest_atom_with_the_most_spin_Å": 1.85, "neighbours": "4 O at 1.69 to 1.85 Å", "spin_on_each_atom": {"HSE06": -0.013, "DD-PBE0": -0.011, "r²SCAN": -0.014, "PBEsol": -0.01}, "spin_in_its_sphere_in_HSE06": {"s": -0.003, "p": -0.007, "d": -0.003}, "isotropic_a_MHz": {"HSE06": -27.0, "DD-PBE0": -25.8, "r²SCAN": -28.8, "PBEsol": -25.4}, "axial_b_MHz": {"HSE06": 0.97, "DD-PBE0": 1.19, "r²SCAN": 0.55, "PBEsol": 0.37}, "principal_values_in_HSE06_MHz": [-28.4, -27.6, -25.1], "axis_of_b_in_HSE06": "0.07 -0.61 0.79", "quadrupole_coupling_eQVzz/h_MHz": {"HSE06": -13.3, "DD-PBE0": -13.9, "r²SCAN": -12.0, "PBEsol": -11.5}, "η_in_HSE06": 0.92}, {"nucleus": "³¹P", "count": 1, "role": "the defect's own", "place_Å": "1.23 0.24 0.89", "from_the_nearest_atom_with_the_most_spin_Å": 4.12, "neighbours": "4 O at 1.52 to 1.55 Å", "spin_on_each_atom": {"HSE06": 0.0, "DD-PBE0": 0.0, "r²SCAN": 0.0, "PBEsol": 0.0}, "isotropic_a_MHz": {"HSE06": -0.57, "DD-PBE0": -0.52, "r²SCAN": -0.85, "PBEsol": -0.87}, "axial_b_MHz": {"HSE06": 0.39, "DD-PBE0": 0.41, "r²SCAN": 0.35, "PBEsol": 0.32}, "principal_values_in_HSE06_MHz": [-1.07, -0.85, 0.21], "axis_of_b_in_HSE06": "0.68 -0.22 0.70"}, {"nucleus": "¹⁷O", "count": 1, "role": "the one with the most spin in HSE06", "place_Å": "-1.33 0.99 -2.25", "neighbours": "1 Ge at 1.83 Å and 1 Al at 1.85 Å", "spin_on_each_atom": {"HSE06": 0.806, "DD-PBE0": 0.881, "r²SCAN": 0.67, "PBEsol": 0.539}, "spin_in_its_sphere_in_HSE06": {"s": 0.012, "p": 0.646}, "isotropic_a_MHz": {"HSE06": -48.1, "DD-PBE0": -57.6, "r²SCAN": -79.2, "PBEsol": -19.1}, "core's_part_of_a_in_HSE06_MHz": 103, "axial_b_MHz": {"HSE06": -121, "DD-PBE0": -131, "r²SCAN": -102, "PBEsol": -79.6}, "principal_values_in_HSE06_MHz": [-290, 74.3, 72.0], "axis_of_b_in_HSE06": "-0.33 0.64 0.70", "quadrupole_coupling_eQVzz/h_MHz": {"HSE06": -12.2, "DD-PBE0": -13.8, "r²SCAN": -9.36, "PBEsol": -6.26}, "η_in_HSE06": 0.8}, {"nucleus": "¹⁷O", "count": 1, "place_Å": "-2.16 0.59 0.29", "from_the_nearest_atom_with_the_most_spin_Å": 2.7, "neighbours": "1 Al at 1.71 Å and 1 Ge at 1.73 Å", "spin_on_each_atom": {"HSE06": 0.109, "DD-PBE0": 0.067, "r²SCAN": 0.16, "PBEsol": 0.181}, "spin_in_its_sphere_in_HSE06": {"s": 0.003, "p": 0.096}, "isotropic_a_MHz": {"HSE06": -14.0, "DD-PBE0": -13.1, "r²SCAN": -21.2, "PBEsol": -8.77}, "core's_part_of_a_in_HSE06_MHz": 15.5, "axial_b_MHz": {"HSE06": -18.4, "DD-PBE0": -12.0, "r²SCAN": -25.7, "PBEsol": -27.5}, "principal_values_in_HSE06_MHz": [-50.8, 4.52, 4.41], "axis_of_b_in_HSE06": "0.09 -0.57 0.82", "quadrupole_coupling_eQVzz/h_MHz": {"HSE06": -5.36, "DD-PBE0": -5.71, "r²SCAN": -4.75, "PBEsol": -4.58}, "η_in_HSE06": 0.22}, {"nucleus": "¹⁷O", "count": 1, "place_Å": "-1.74 -1.65 -1.68", "from_the_nearest_atom_with_the_most_spin_Å": 2.73, "neighbours": "1 Al at 1.69 Å and 1 Ge at 1.72 Å", "spin_on_each_atom": {"HSE06": 0.056, "DD-PBE0": 0.036, "r²SCAN": 0.098, "PBEsol": 0.127}, "spin_in_its_sphere_in_HSE06": {"s": 0.001, "p": 0.05}, "isotropic_a_MHz": {"HSE06": -2.95, "DD-PBE0": -2.39, "r²SCAN": -9.18, "PBEsol": -3.54}, "core's_part_of_a_in_HSE06_MHz": 8.23, "axial_b_MHz": {"HSE06": -9.85, "DD-PBE0": -6.7, "r²SCAN": -15.9, "PBEsol": -19.3}, "principal_values_in_HSE06_MHz": [-22.6, 6.98, 6.82], "axis_of_b_in_HSE06": "0.35 0.70 -0.62", "quadrupole_coupling_eQVzz/h_MHz": {"HSE06": -5.84, "DD-PBE0": -6.04, "r²SCAN": -5.29, "PBEsol": -5.14}, "η_in_HSE06": 0.34}, {"nucleus": "⁷³Ge", "count": 1, "place_Å": "-0.32 2.35 -2.94", "from_the_nearest_atom_with_the_most_spin_Å": 1.83, "neighbours": "4 O at 1.72 to 1.83 Å", "spin_on_each_atom": {"HSE06": -0.008, "DD-PBE0": -0.008, "r²SCAN": -0.009, "PBEsol": -0.006}, "spin_in_its_sphere_in_HSE06": {"s": -0.004, "p": -0.012, "d": 0.003}, "isotropic_a_MHz": {"HSE06": 13.2, "DD-PBE0": 13.7, "r²SCAN": 12.6, "PBEsol": 10.7}, "axial_b_MHz": {"HSE06": 0.37, "DD-PBE0": 0.44, "r²SCAN": 0.35, "PBEsol": 0.25}, "principal_values_in_HSE06_MHz": [13.9, 13.0, 12.6], "axis_of_b_in_HSE06": "0.42 0.89 -0.19", "quadrupole_coupling_eQVzz/h_MHz": {"HSE06": -44.4, "DD-PBE0": -48.5, "r²SCAN": -36.7, "PBEsol": -31.0}, "η_in_HSE06": 0.29}, {"nucleus": "⁷³Ge", "count": 1, "place_Å": "-3.77 0.35 0.83", "from_the_nearest_atom_with_the_most_spin_Å": 3.99, "neighbours": "4 O at 1.73 to 1.75 Å", "spin_on_each_atom": {"HSE06": -0.001, "DD-PBE0": -0.001, "r²SCAN": -0.002, "PBEsol": -0.001}, "spin_in_its_sphere_in_HSE06": {"s": -0.001, "p": -0.001, "d": 0.001}, "isotropic_a_MHz": {"HSE06": 3.4, "DD-PBE0": 2.08, "r²SCAN": 5.55, "PBEsol": 5.17}, "axial_b_MHz": {"HSE06": -0.11, "DD-PBE0": -0.1, "r²SCAN": -0.09, "PBEsol": -0.09}, "principal_values_in_HSE06_MHz": [3.57, 3.46, 3.17], "axis_of_b_in_HSE06": "0.97 0.01 -0.22", "quadrupole_coupling_eQVzz/h_MHz": {"HSE06": 13.2, "DD-PBE0": 14.5, "r²SCAN": 12.0, "PBEsol": 11.7}, "η_in_HSE06": 0.57}, {"nucleus": "⁷³Ge", "count": 1, "place_Å": "-2.83 -2.07 -2.95", "from_the_nearest_atom_with_the_most_spin_Å": 3.48, "neighbours": "4 O at 1.72 to 1.75 Å", "spin_on_each_atom": {"HSE06": -0.001, "DD-PBE0": -0.001, "r²SCAN": -0.002, "PBEsol": -0.002}, "spin_in_its_sphere_in_HSE06": {"p": -0.001}, "isotropic_a_MHz": {"HSE06": 1.29, "DD-PBE0": 0.89, "r²SCAN": 2.43, "PBEsol": 2.74}, "axial_b_MHz": {"HSE06": -0.06, "DD-PBE0": -0.06, "r²SCAN": -0.07, "PBEsol": -0.07}, "principal_values_in_HSE06_MHz": [1.37, 1.33, 1.17], "axis_of_b_in_HSE06": "0.30 0.94 0.16", "quadrupole_coupling_eQVzz/h_MHz": {"HSE06": 11.6, "DD-PBE0": 12.4, "r²SCAN": 10.4, "PBEsol": 9.9}, "η_in_HSE06": 0.83}], "agreement_between_methods": {"about": "Each is against HSE06. The overlap is 1 − Σ|s − s′|/Σ(|s| + |s′|) over all atoms, and is 1 where their spins are the same. The counts and the mean are over the shells above that have a principal value of 5 MHz or more in HSE06, and the mean is of the changes' sizes, in the principal value whose axis lies nearest to that of HSE06's largest.", "DD-PBE0": {"overlap_of_the_atoms'_spins": 0.93, "shells_with_the_same_sign_of_a": "5 of 5", "same_strongest_shell": true, "mean_change_in_the_largest_principal_value_percent": 15}, "r²SCAN": {"overlap_of_the_atoms'_spins": 0.87, "shells_with_the_same_sign_of_a": "5 of 5", "same_strongest_shell": true, "mean_change_in_the_largest_principal_value_percent": 27}, "PBEsol": {"overlap_of_the_atoms'_spins": 0.74, "shells_with_the_same_sign_of_a": "5 of 5", "same_strongest_shell": true, "mean_change_in_the_largest_principal_value_percent": 36}}, "host_crystal": {"space_group": "P3_121", "primitive_cell_Å": ["4.9873 0.0000 0.0000", "-2.4936 4.3191 0.0000", "0.0000 0.0000 5.6746"], "supercell_matrix": [[0, 1, -2], [2, -1, 0], [-3, -2, 0]], "nearest_image_Å": 12.4}, "run_times": ["a rough start in PBEsol or PBEsol+U, an HSE06 relaxation, and the couplings in HSE06 and then in the three other methods, in VASP (126 atoms): 11,619 s on 16 vCPUs (AMD EPYC)."]}